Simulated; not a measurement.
{"formula": "Cs2NbSeBr5", "space_group": "I4mm", "property": "effective masses", "method": {"name": "r²SCAN+rVV10 without spin–orbit coupling or phonons, as the bare bands' conductivity masses, averaged over each edge's carriers at 300 K", "program": "The DFT code and BoltzTraP2 26.3.1", "known_error": "In our tests against HSE06 with spin–orbit coupling, r²SCAN's mean masses were 8% off for the electrons of 12 semiconductors and 13% off for the holes of nine, which were mostly too light."}, "notes": ["A carrier's mass is the harmonic mean over directions.", "The distance to the next band is the least at one k-point, among the states within 0.1 eV of the edge.", "Spin–orbit coupling splits a degenerate valence top, and can make the holes' density-of-states mass lighter.", "Coordinates of k are in the reciprocal axes of the conventional cell.", "The remaining notes are on the crystal's structure and ground state.", "The gap of a halide in r²SCAN+rVV10 is typically 25 to 35% too narrow, by our tests."], "values": {"electron_mass_mₑ": 1.8, "electron_masses_by_direction_mₑ": {"in the ab plane": 1.2, "along c": 16}, "electron_density_of_states_mass_mₑ": 2.4, "effective_density_of_conduction_states_at_300_K_per_cm3": 9.6e+19, "conduction_bottom_at": "zone-boundary point k = (0, 0, 1)", "distance_to_the_next_conduction_band_eV": 0.6, "hole_mass_mₑ": 1.6, "hole_masses_by_direction_mₑ": {"in the ab plane": 2.5, "along c": 0.96}, "hole_density_of_states_mass_mₑ": 4.4, "effective_density_of_valence_states_at_300_K_per_cm3": 2.3e+20, "valence_top_at": "Γ", "distance_to_the_next_valence_band_eV": 0.0}, "structure": {"cell": {"a": 7.501, "c": 10.771}, "sites": [["Cs", "4b", 0, 0.5, 0], ["Nb", "2a", 0, 0, 0.2256], ["Se", "2a", 0, 0, 0.01], ["Br", "2a", 0, 0, 0.4842], ["Br", "8c", 0.2419, 0.2419, 0.2512]], "relaxed_in": "r²SCAN+rVV10", "starting_structure": "a calculated one from the Alexandria database"}, "ground_state": {"method": "r²SCAN+rVV10", "program": "dft", "energy_above_hull_meV_per_atom": 0, "magnetic_order": "none"}, "notes_on_the_results": {"notes": ["Two bands meet at the valence top, to within 5 meV."]}, "run_times": {"this_property": ["r²SCAN+rVV10 single point with band energies (9 atoms, 3×3×3 k-mesh, bands at 27 k-points): 9 s on 4 vCPUs (AMD EPYC).", "r²SCAN+rVV10 single point with band energies, 4 runs (9 atoms, 3×3×3 k-mesh): from 9 s (bands at 162 k-points) to 21 s (bands at 320 k-points) on 16 vCPUs (AMD EPYC), summing to 55 s.", "BoltzTraP2, band interpolation and Boltzmann transport (9 atoms, 6 bands, 407 irreducible k-points): 6 s on 4 vCPUs (Intel Xeon).", "Together these used 16 vCPU-minutes."]}}